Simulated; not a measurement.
{"material": "amorphous Si₆₅Ca₂₄Al₁₁ oxynitride with 37% N", "family": "silicate glasses and oxynitrides", "design": {"base": "Si", "second": "Al", "second_percent": 11, "third": "Ca", "third_percent": 24, "fourth": null, "fourth_percent": 0, "nitrogen": 37}, "nominal_atomic_percent": {"Al": 4.51, "Ca": 9.84, "N": 21.83, "O": 37.17, "Si": 26.65}, "method": "One cell of this glass, which learned potentials quenched from the melt and DFT then relaxed. One cell's values scatter about the glass's. Springs kept the hot anions from pairing. So fast a quench leaves more disorder than a real glass has, and the composition may really crystallise or unmix. VASP then calculated the cells in r²SCAN+rVV10 at one k-point, without spin. A learned potential proposes how the ions follow a strain or a field, and directions in which it slides are pinned. That can leave one cell's modulus a fifth too high. The moduli are Voigt's averages, an upper bound. Neighbours are counted within 1.32 times the cation's usual distance to its three nearest anions, and their means are over the cations. The mean bond length averages each kind of bond's median. The formation energy is from the elements' crystals and molecules, with no correction. The electrons' responses are plain r²SCAN's. The spectrum is of independent electrons on a finer mesh, with the empty bands raised by HSE06's shift. Tauc's line is fitted where α is 30,000 to 200,000 per cm, and no gap is given where it ends well below the cells' lowest transitions. The index is at 633 nm, from ε∞ in a finite field, with that spectrum's dispersion.", "check_against_measurements": {"summary": "Against measurements on dense films and bulk glasses of oxides and oxynitrides, this method's mean error, and its root-mean-square error in a change, were: density 1% low and 5% (45 cases); Young's modulus 18% low and 21% (29 cases); index 1% high and 3% (34 cases); dielectric constant κ 3% low and 37% (76 cases); Tauc gap 13% low and 23% (31 cases, and 1 with no value). Over amorphous materials of all sorts, they were 1% high and 2% for 50 bond lengths, and 1% high and 13% for 53 coordination numbers. No formation energy or thermal conductivity was compared.", "properties": {"density": {"bar": "met", "least_change_taken_as_resolved": "12%"}, "Young's modulus": {"bar": "missed, with an error in a change of 21% (23% among films), against a bar of 11% and 64% for predicting no change", "least_change_taken_as_resolved": "26%"}, "refractive index": {"bar": "missed, with an error in a change of 4.1% among films, against a bar of 3.5% and 19% for predicting no change", "least_change_taken_as_resolved": "7%"}, "dielectric constant κ": {"bar": "missed, with an error in a change of 37% (45% among films), against a bar of 15% and 90% for predicting no change", "least_change_taken_as_resolved": "57%"}, "Tauc gap": {"bar": "missed, with an error in a change of 23%, against a bar of 9% and 39% for predicting no change", "least_change_taken_as_resolved": "26%"}, "mean bond length": {"bar": "missed, with an error in a change of 2.7% among films, against a bar of 2% and 22% for predicting no change", "least_change_taken_as_resolved": "4%"}, "mean coordination number": {"bar": "missed, with an error in a change of 13% (15% among films), against a bar of 10% and 69% for predicting no change", "least_change_taken_as_resolved": "17%"}}}, "atoms_in_the_cell": {"Al": 5, "Ca": 9, "N": 21, "O": 37, "Si": 26}, "density_g_per_cm3": 2.906, "youngs_modulus_gpa": 122.864, "mean_coordination": 4.625, "mean_bond_length_angstrom": 1.935, "formation_energy_ev_per_atom": -2.389, "static_dielectric_constant": 9.2, "refractive_index": 1.774, "tauc_gap_ev": 5.319, "bulk_modulus_gpa": 81.28, "shear_modulus_gpa": 49.222, "electronic_dielectric_constant": 3.083, "hse06_gap_between_levels_at_gamma_ev": 4.498, "failures": [], "structure_from_the_learned_potential": {"cubic_cell_side_angstrom": 10.681, "positions_angstrom": {"Al": [[8.888, 7.855, 0.055], [1.458, 6.646, 6.155], [0.223, 2.759, 10.299], [2.049, 7.671, 9.857], [3.636, 6.113, 1.585]], "Ca": [[2.781, 2.166, 4.703], [1.76, 0.865, 7.428], [8.519, 1.433, 6.641], [7.892, 6.537, 3.571], [4.278, 6.243, 7.211], [9.301, 4.536, 1.61], [6.992, 9.647, 5.189], [6.242, 9.197, 1.328], [4.794, 3.051, 1.782]], "N": [[7.114, 3.881, 4.799], [5.103, 5.992, 4.646], [0.827, 4.169, 0.813], [8.891, 2.261, 1.5], [4.023, 7.662, 2.571], [9.262, 9.605, 9.89], [8.389, 7.741, 8.329], [8.057, 6.148, 6.039], [9.124, 1.679, 4.298], [9.025, 3.211, 9.773], [0.717, 0.948, 0.214], [9.927, 4.158, 5.319], [2.027, 7.069, 1.03], [5.189, 10.086, 9.889], [0.839, 3.481, 3.52], [10.523, 7.461, 6.477], [7.09, 5.397, 9.328], [2.704, 2.104, 1.836], [1.608, 5.901, 9.483], [9.007, 9.807, 6.703], [3.056, 10.482, 5.056]], "O": [[4.907, 5.444, 0.557], [1.62, 8.611, 3.501], [3.078, 4.618, 2.311], [2.138, 5.26, 7.069], [0.652, 9.887, 5.541], [9.964, 5.844, 3.181], [7.265, 10.602, 8.216], [6.694, 1.758, 2.95], [8.224, 10.46, 2.578], [4.913, 8.549, 5.298], [6.561, 3.433, 0.327], [9.607, 5.445, 8.191], [8.501, 8.088, 1.793], [5.518, 1.986, 8.53], [0.703, 1.905, 5.807], [10.033, 6.483, 0.245], [2.728, 7.862, 6.344], [6.52, 1.158, 5.537], [8.07, 3.636, 7.271], [9.417, 8.798, 4.161], [3.428, 2.134, 6.892], [3.623, 7.852, 9.259], [7.054, 7.734, 10.494], [1.154, 0.495, 3.175], [7.097, 1.085, 10.489], [1.169, 9.163, 9.776], [3.661, 4.048, 8.734], [6.437, 8.222, 3.462], [4.91, 3.089, 4.27], [7.324, 5.541, 1.565], [5.752, 7.795, 8.171], [2.631, 9.895, 1.475], [10.559, 9.475, 1.525], [4.073, 9.772, 7.464], [1.166, 3.177, 8.814], [1.483, 5.908, 4.606], [5.146, 4.126, 6.681]], "Si": [[1.807, 0.693, 1.608], [1.646, 10.057, 4.271], [2.039, 4.553, 8.543], [9.314, 9.23, 2.56], [0.861, 5.837, 0.312], [4.46, 2.99, 7.732], [2.499, 8.369, 2.155], [6.446, 2.321, 4.46], [7.917, 2.438, 0.173], [6.472, 5.101, 0.292], [8.394, 1.424, 2.828], [8.455, 4.406, 8.691], [8.557, 9.482, 8.312], [10.063, 8.925, 5.742], [10.473, 2.618, 4.675], [6.146, 0.612, 9.248], [5.041, 7.523, 3.962], [9.18, 6.695, 7.178], [1.83, 3.555, 2.094], [0.059, 10.047, 10.605], [3.591, 9.212, 5.995], [8.345, 4.511, 5.835], [4.655, 8.978, 8.791], [5.517, 4.489, 5.087], [0.234, 5.027, 4.169], [6.987, 7.103, 9.005]]}}, "structure_relaxed_by_dft": {"cubic_cell_side_angstrom": 10.647, "positions_angstrom": {"Al": [[8.848, 7.815, 0.024], [1.469, 6.623, 6.123], [0.224, 2.74, 10.259], [2.049, 7.641, 9.806], [3.618, 6.097, 1.582]], "Ca": [[2.77, 2.16, 4.697], [1.747, 0.882, 7.448], [8.495, 1.42, 6.644], [7.86, 6.521, 3.553], [4.278, 6.233, 7.182], [9.27, 4.516, 1.601], [6.983, 9.625, 5.159], [6.264, 9.197, 1.322], [4.778, 3.054, 1.793]], "N": [[7.092, 3.894, 4.76], [5.059, 5.981, 4.643], [0.822, 4.149, 0.805], [8.885, 2.244, 1.506], [3.994, 7.643, 2.569], [9.217, 9.594, 9.875], [8.401, 7.697, 8.362], [8.023, 6.145, 6.042], [9.074, 1.677, 4.311], [8.995, 3.179, 9.737], [0.724, 0.946, 0.197], [9.894, 4.154, 5.303], [2.006, 7.051, 1.017], [5.153, 10.052, 9.87], [0.83, 3.467, 3.51], [10.505, 7.431, 6.468], [7.056, 5.366, 9.29], [2.703, 2.1, 1.827], [1.596, 5.88, 9.434], [8.959, 9.755, 6.681], [3.049, 10.459, 5.013]], "O": [[4.883, 5.417, 0.557], [1.589, 8.586, 3.484], [3.063, 4.608, 2.312], [2.146, 5.23, 7.02], [0.643, 9.869, 5.521], [9.928, 5.831, 3.161], [7.238, 10.569, 8.202], [6.672, 1.732, 2.943], [8.206, 10.413, 2.579], [4.911, 8.54, 5.284], [6.553, 3.415, 0.345], [9.584, 5.399, 8.161], [8.475, 8.055, 1.769], [5.514, 1.993, 8.522], [0.701, 1.895, 5.804], [9.986, 6.446, 0.233], [2.724, 7.843, 6.31], [6.503, 1.165, 5.545], [8.027, 3.613, 7.234], [9.388, 8.749, 4.15], [3.418, 2.13, 6.874], [3.625, 7.793, 9.199], [6.996, 7.702, 10.464], [1.133, 0.509, 3.155], [7.065, 1.06, 10.489], [1.164, 9.131, 9.725], [3.653, 4.038, 8.715], [6.413, 8.2, 3.441], [4.894, 3.074, 4.26], [7.303, 5.527, 1.564], [5.758, 7.8, 8.112], [2.626, 9.869, 1.468], [10.54, 9.44, 1.517], [4.04, 9.759, 7.445], [1.162, 3.156, 8.769], [1.487, 5.903, 4.568], [5.147, 4.116, 6.672]], "Si": [[1.803, 0.697, 1.59], [1.633, 10.037, 4.246], [2.032, 4.536, 8.501], [9.297, 9.181, 2.549], [0.853, 5.811, 0.296], [4.456, 2.982, 7.715], [2.477, 8.345, 2.143], [6.445, 2.318, 4.452], [7.9, 2.41, 0.186], [6.449, 5.082, 0.289], [8.374, 1.408, 2.826], [8.419, 4.372, 8.658], [8.528, 9.448, 8.299], [10.038, 8.888, 5.73], [10.435, 2.61, 4.672], [6.119, 0.607, 9.237], [5.013, 7.507, 3.949], [9.166, 6.669, 7.172], [1.823, 3.54, 2.086], [0.061, 10.015, 10.566], [3.58, 9.201, 5.968], [8.313, 4.512, 5.814], [4.639, 8.952, 8.757], [5.492, 4.479, 5.069], [0.235, 5.015, 4.151], [6.96, 7.073, 8.971]]}}, "run_times": ["melt and quench on the learned potential PET-MAD-S 1.6 (with VASP's single points, to correct its pressure), 6 runs (97 to 105 atoms): 6,339 to 7,183 s each on 4 vCPUs (AMD EPYC).", "r²SCAN+rVV10 relaxation in VASP, 6 runs (97 to 105 atoms): 222 to 862 s each on 16 vCPUs (AMD EPYC).", "r²SCAN response to a field in VASP, 4 runs (97 to 100 atoms): 1,238 to 1,525 s each on 16 vCPUs (AMD EPYC).", "r²SCAN+rVV10 force constants in VASP, 4 runs (97 to 100 atoms): 597 to 693 s each on 16 vCPUs (AMD EPYC).", "r²SCAN+rVV10 elastic constants in VASP, 6 runs (97 to 105 atoms): 433 to 1,374 s each on 16 vCPUs (AMD EPYC, Intel Xeon).", "HSE06 levels in VASP, 4 runs (97 to 100 atoms): 111 to 212 s each on 16 vCPUs (AMD EPYC).", "r²SCAN optical spectrum in VASP, 4 runs (97 to 100 atoms): 515 to 1,056 s each on 16 vCPUs (AMD EPYC, Intel Xeon)."]}